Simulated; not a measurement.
{"formula": "As2Te3", "space_group": "C2/m", "property": "a dopant's or impurity's charge states, levels and formation energy", "of": {"defect": "Ge on Te's site", "site": ["Te", "4i", 0.4653, 0, 0.7121]}, "series": ["Guests on Te's site in As2Te3 (C2/m)", "Ge on Te's site in different crystals"], "results": {"r²SCAN+rVV10": {"method": {"name": "r²SCAN+rVV10 supercell at one k-point, searched from several starting structures in PBEsol, corrected for its size, and set against HSE06's band edges", "program": "VASP 6.6.1 for the supercells and the alignment of the band edges, and our DFT code for the host's permittivities, gap in HSE06 and competing phases, with our own scripts for the search, the relaxations and the size correction", "known_error": "As it's run here, against 16 measured levels of s and p elements on a site (12 in Si or Ge), this method was 0.09 eV off on average, or 7% of the gap (34% at worst), where guessing mid-gap is 31% off. That passed our mark. It gave no value for 2 more. For impurities of all sorts it missed our pass mark in Ge, since it lacked over a fifth of the levels and it often mistook the change from one guest to another: 29 levels were 24% of the gap off on average, and mostly too high. The tests of the method as it's run here weren't blind: the calculation, and our rules for which values count, were refined after results on those cases had been seen, though nothing was fitted to them. Formation energies were checked only for 8 interstitial 3d metals in Si, and were 0.43 eV (16%) from measured ones on average, and mostly too low.", "formation_energies": "They are VASP's, and aren't shifted to our DFT code's, since no repeat in that code gave one. Only one of the host's elements is set by our DFT code's formation energy of the host. VASP's PAW files here are lighter, and on 247 binary compounds such files' formation energies differed from our DFT code's by 2% on average, but by up to 0.6 eV an ion in oxides."}, "values": {"stable_charges": null, "transition_levels": null, "formation_energy_with_fermi_level_at_valence_band_top_eV": null, "formation_energy_with_fermi_level_in_mid_gap_eV": null}}, "HSE06": {"method": {"name": "HSE06 supercell at one k-point, with the atoms relaxed from where r²SCAN+rVV10 left them after a search in PBEsol, and corrected for its size", "program": "Our DFT code, after the semilocal runs in VASP 6.6.1, with our own scripts for the search, the relaxations and the size correction", "known_error": "As it's run here, against 18 measured levels of s and p elements on a site (13 in Si or Ge), this method was 0.08 eV off on average, or 9% of the gap (36% at worst), and mostly too high, where guessing mid-gap is 32% off. That passed our mark. For impurities of all sorts it missed our pass mark in Ge, since it lacked over a fifth of the levels and it often mistook the change from one guest to another: 30 levels were 24% of the gap off on average, and mostly too high. The tests of the method as it's run here weren't blind: the calculation, and our rules for which values count, were refined after results on those cases had been seen, though nothing was fitted to them."}, "values": {"stable_charges": null, "transition_levels": null}}, "DD-RSH-CAM": {"method": {"name": "DD-RSH-CAM supercell at one k-point, with the atoms relaxed from where r²SCAN+rVV10 left them after a search in PBEsol, and corrected for its size", "program": "Our DFT code, after the semilocal runs in VASP 6.6.1, with our own scripts for the search, the relaxations and the size correction", "known_error": "As it's run here, against 16 measured levels of s and p elements on a site (13 in Si or Ge), this method was 0.10 eV off on average, or 10% of the gap (42% at worst), and mostly too high, where guessing mid-gap is 31% off. That passed our mark. It gave no value for 2 more. For impurities of all sorts it missed our pass mark in Ge, since it lacked over a fifth of the levels and it often mistook the change from one guest to another: 30 levels were 23% of the gap off on average, and mostly too high. The tests of the method as it's run here weren't blind: the calculation, and our rules for which values count, were refined after results on those cases had been seen, though nothing was fitted to them."}, "values": {"stable_charges": null, "transition_levels": null}}}, "explaining_quantities": {"about": "These are for the first supercell, and the charges that came out stable, except those whose energy is only an estimate. Each functional relaxes from the last one's structure, and stops once it's predicted to gain under 8 meV more (16 in r²SCAN, after its first step), so distances may be a few hundredths of an Å off its own minimum, or still the last one's. One k-point can split bonds that should be equal, by as much as 6% for a soft centre in a narrow gap, and so a splitting of that size doesn't show a real distortion. A guest's move off its site may be false too. Orbitals are Kohn–Sham ones at the supercell's one k-point, which misses the band edges, and count from that functional's own valence-band top with no correction for the cell's charge, so they aren't transition levels. The nearest atoms needn't all be bonded.", "host_band_edges_on_r²SCAN+rVV10's_structure_with_the_mean_potentials_aligned": {"r²SCAN+rVV10": {"valence_band_top_eV": 0.0, "conduction_band_bottom_eV": 0.52}, "HSE06": {"valence_band_top_eV": -0.15, "conduction_band_bottom_eV": 0.61}}, "r²SCAN+rVV10": {"moments_and_shares": "within VASP's atomic spheres", "nearest_atoms_of_the_replaced_atom_Å": {"As": [2.69, 2.7, 3.0]}, "by_charge": {"+2": {"is_settled": false, "nearest_atoms_Å": {"As": [2.69], "Te": [2.68]}, "guest_off_its_site_Å": 1.36, "largest_move_of_a_host_atom_Å": 0.93, "the_cell's_moment_μB": 0, "highest_filled_orbital": {"eV": -0.17, "percent_on_the_guest": 3}, "lowest_empty_orbital": {"eV": 0.61, "percent_on_the_guest": 5}}, "-2": {"is_settled": false, "nearest_atoms_Å": {"As": [2.61, 2.61]}, "guest_off_its_site_Å": 0.25, "largest_move_of_a_host_atom_Å": 0.68, "the_cell's_moment_μB": 0, "highest_filled_orbital": {"eV": -0.09, "percent_on_the_guest": 5}, "lowest_empty_orbital": {"eV": 0.68, "percent_on_the_guest": 3}}}}, "HSE06": {"moments_and_shares": "Hirshfeld's and Voronoi's, in our DFT code", "nearest_atoms_of_the_replaced_atom_Å": {"As": [2.69, 2.69, 2.99]}, "by_charge": {"+2": {"is_settled": false, "nearest_atoms_Å": {"As": [2.52, 2.71], "Te": [2.65]}, "guest_off_its_site_Å": 1.46, "largest_move_of_a_host_atom_Å": 0.94, "the_cell's_moment_μB": 0, "highest_filled_orbital": {"eV": -0.21, "percent_on_the_guest": 3}, "lowest_empty_orbital": {"eV": 0.99, "percent_on_the_guest": 4}}, "-2": {"is_settled": false, "nearest_atoms_Å": {"As": [2.63, 2.63]}, "guest_off_its_site_Å": 0.24, "largest_move_of_a_host_atom_Å": 0.69, "the_cell's_moment_μB": 0, "highest_filled_orbital": {"eV": -0.11, "percent_on_the_guest": 6}, "lowest_empty_orbital": {"eV": 0.97, "percent_on_the_guest": 3}}}}, "DD-RSH-CAM": {"moments_and_shares": "Hirshfeld's and Voronoi's, in our DFT code", "nearest_atoms_of_the_replaced_atom_Å": {"As": [2.69, 2.69, 2.99]}, "by_charge": {"+2": {"is_settled": false, "nearest_atoms_Å": {"As": [2.7], "Te": [2.69]}, "guest_off_its_site_Å": 1.41, "largest_move_of_a_host_atom_Å": 0.95, "the_cell's_moment_μB": 0, "highest_filled_orbital": {"eV": -0.2, "percent_on_the_guest": 3}, "lowest_empty_orbital": {"eV": 0.78, "percent_on_the_guest": 5}}, "-2": {"is_settled": false, "nearest_atoms_Å": {"As": [2.63, 2.63]}, "guest_off_its_site_Å": 0.25, "largest_move_of_a_host_atom_Å": 0.67, "the_cell's_moment_μB": 0, "highest_filled_orbital": {"eV": -0.12, "percent_on_the_guest": 6}, "lowest_empty_orbital": {"eV": 0.82, "percent_on_the_guest": 3}}}}}, "structure": {"host": {"relaxed_in": "r²SCAN+rVV10", "relaxed_by": "our DFT code", "cell": {"a": 14.613, "b": 4.022, "c": 9.989, "beta": 94.73}, "sites": [["As", "4i", 0.1175, 0, 0.4386], ["As", "4i", 0.2951, 0, 0.8586], ["Te", "4i", 0.1283, 0, 0.9679], ["Te", "4i", 0.2785, 0, 0.3361], ["Te", "4i", 0.4653, 0, 0.7121]], "starting_structure": "a measured one from the Crystallography Open Database"}, "defect_in_r²SCAN+rVV10": {"supercell_vectors_Å": [[-0.856, 0.0, 9.952], [7.307, -10.054, 0.024], [7.307, 10.054, 0.024]], "the_16_nearest_atoms_from_the_guest_by_charge_Å": {"+2, not settled": [["As", -0.84, 0.02, 2.37], ["As", 0.58, 2.17, -1.15], ["Te", -1.94, 1.79, -0.47], ["As", -0.22, -2.24, -1.47], ["Te", -2.67, -2.21, -0.49], ["Te", -1.29, -0.1, -3.58], ["Te", -0.31, -2.28, 3.49], ["Te", 1.12, -4.03, 0.1], ["Te", -3.42, -0.11, 2.48], ["Te", 1.5, 4.01, 0.52], ["Te", -0.11, 2.23, 3.8], ["Te", 3.34, 1.77, 2.65], ["As", -3.75, -0.05, -2.72], ["As", -1.3, 4.14, 1.69], ["As", 3.32, 1.86, -2.76], ["Te", 3.35, -2.12, 2.6]], "-2, not settled": [["As", -2.21, 0.0, 1.24], ["As", -1.0, -1.89, -1.49], ["As", -1.0, 1.9, -1.49], ["Te", 1.82, -2.05, 2.23], ["Te", 1.82, 2.05, 2.23], ["Te", 3.52, 0.0, -0.77], ["Te", -1.86, -2.04, 2.93], ["Te", -1.86, 2.04, 2.93], ["Te", -0.17, -4.02, -0.14], ["Te", -0.17, 4.02, -0.14], ["Te", -3.58, -1.99, -0.91], ["Te", -3.57, 2.0, -0.91], ["As", 1.89, -2.0, -3.21], ["As", 1.89, 2.01, -3.21], ["As", 2.73, 0.0, 3.93], ["Te", 0.9, 0.0, -4.72]]}}}, "notes": {"on all the methods": ["Charges from +2 to −2 were calculated, in a supercell of 50 atoms whose images lie 10.0 Å apart. There, at one mean-value k-point, away from Γ, VASP relaxed 86 defect structures with PBEsol, and then, with r²SCAN+rVV10, the best at each charge that the defect held. A relaxation stops, often at its first step in the second functional, once it is predicted to gain under 4 meV more in the first or 8 meV in the second (16 after its first step), and that gain is counted. One that runs out of steps may have up to 50 meV left. The size correction (after Kumagai and Oba) uses a static permittivity of 21 to 140 by axis. Each of three sites of Te had its own search through the charges. The numbers here are for the site Te3, on which the defect costs least in PBEsol at a charge of −2.", "The levels on the other sites are only for information, and are from r²SCAN+rVV10's energies, counted from HSE06's valence-band top. On Te2 it costs 0.11 eV less in mid-gap, and has (+2/−2) at 0.43 eV. On Te1 it costs 0.19 eV more in mid-gap, and has (0/−2) at 0.43 eV.", "Only the nearest neighbours are listed, so longer bonds may be left out.", "An element's sites are numbered in the order in which the structure lists them.", "Every value leaves out spin–orbit coupling, which in r²SCAN+rVV10 narrows the host's gap by 0.14 eV (26%).", "The host was relaxed with its symmetry kept. On a coarser k-mesh that both codes took, VASP's gap with the supercell's PAW files differs from our DFT code's in HSE06 by −0.042 eV (−5.5%), and in DD-RSH-CAM by −0.019 eV (−3.1%). The conduction-band bottom is set by our DFT code's gap, so depths below it from VASP's cells would change by as much against VASP's own.", "DD-RSH-CAM's share of exact exchange comes from the electronic permittivity in r²SCAN, and wasn't made self-consistent. Fitted to the screening in the random-phase approximation on r²SCAN's bands, its inverse range is 1.20 Å⁻¹.", "The search can miss a lower structure. In the quickest 59 settled defects of a random sample, twelve further random starting structures at each charge that they held lowered the least energy at some Fermi level by over 0.1 eV in 8, in r²SCAN's first supercell, and by up to 1.3 eV (26% of that gap). This record's search had no such random structures.", "These energies are the first supercell's alone, at one k-point. ", "To scale any error here, 0.1 eV is 13% of this crystal's gap in HSE06. The tests and other runs of ours that the methods' notes cite mostly used earlier builds of the programs."], "on r²SCAN+rVV10": ["The band edges are HSE06's, by our DFT code, 0.8 eV apart, with the top placed by VASP. Aligned by the mean electrostatic potential, HSE06's valence-band top lies 0.15 eV below r²SCAN+rVV10's, and its conduction-band bottom 0.09 eV above r²SCAN+rVV10's, whose gap is 0.52 eV with the supercell's settings. Unless it is said below, a deep level stays put while those edges move, so its depth changes by that edge's shift.", "The defect's levels aren't settled, since at a charge of 0 a rearrangement reached the far half of the cell. Started from the same rearrangement, the perfect supercell gains nothing that matters in PBEsol, so the rearrangement is the defect's own, and reaches too far for this cell.", "The study goes on without counting those runs of the defect, so none of the numbers below is settled. As the Fermi level rises through the gap, the defect's charge goes from +2 to −2. (+2/−2) lies 0.27 eV above the valence-band top and 0.49 eV below the conduction-band bottom. It takes more than one electron at once (negative U), and there the charge +1 lies 0.48 eV higher, 0 lies 0.22 eV higher and −1 lies 0.26 eV higher by a hydrogen-like estimate.", "Formation energy, not settled: 1.07 eV with the Fermi level in mid-gap (0.77 eV at the valence-band top and 0.31 eV at the conduction-band bottom), under the conditions of growth that favour the defect most, with chemical potentials, counted from the elements at 0 K, of −0.14 eV for Ge and 0.00 eV for Te, in equilibrium with elemental Te and solid GeAs₂ from the Materials Project.", "At a charge of +1 and 0 at least one starting structure didn't settle, or moved atoms too far out for this cell, and is left out. That near the valence-band top, and at so high a charge, (+2/−2) may not lie in the gap at all, given the error of the correction for the cell's size.", "These further numbers aren't settled. Another state at a charge of 0 isn't counted, since a rearrangement reached the far half of the cell. If it is counted, then by r²SCAN+rVV10's own states, at +2, +1, 0, −1 and −2, (+2/0) lies 0.21 eV above the valence-band top, and (0/−2) lies 0.32 eV above the valence-band top.", "The chemical potentials rest on energies at 0 K in r²SCAN+rVV10, by our DFT code, of the elements, the host and any competing phases, each relaxed within its symmetry and searched for lower magnetic states in small cells. Those phases were picked from lists of known and predicted crystals by earlier calculations and learned potentials' estimates, so one may have been missed. Unmeasured cells that seem to be only the host with a little of the guest weren't counted."], "on HSE06": ["The defect's levels aren't settled, since at a charge of 0 a rearrangement reached the far half of the cell. Started from the same rearrangement, the perfect supercell gains nothing that matters in PBEsol, so the rearrangement is the defect's own, and reaches too far for this cell. The study goes on without counting those runs of the defect, so none of the numbers below is settled.", "Our DFT code then relaxed the perfect cell and six of the defect's structures in HSE06, on the same lattice but without dispersion forces. The perfect cell's atoms moved by up to 0.03 Å, which gained 0.08 eV, and the defect's structures were given the same moves beforehand. The valence-band top and the gap of 0.73 eV are HSE06's by our DFT code for the crystal's own cell, whose atoms were relaxed likewise, but on a k-mesh and with its symmetry kept. That narrowed the gap by 0.03 eV.", "At each structure's end our DFT code searched for a lower electronic state, with the net spin free. The atoms were held in that search, so it can miss a state that is lower only once they have moved. For the states that count it found none more than 0.03 eV lower.", "As the Fermi level rises through the gap, the defect's charge goes from +2 to −2. (+2/−2) lies 0.34 eV above the valence-band top and 0.40 eV below the conduction-band bottom. It takes more than one electron at once (negative U), and there the charge +1 lies 0.39 eV higher by a hydrogen-like estimate, 0 lies 0.24 eV higher and −1 lies 0.29 eV higher.", "Counting from the valence-band top, the study from r²SCAN+rVV10's energies, in HSE06's gap of 0.76 eV on r²SCAN's structure, has (+2/−2) at 0.27 eV.", "The defect's own relaxation in HSE06 gained 0.06 eV at +2, 0.04 eV at +1, 0.04 eV at 0, 0.03 eV at −1 and 0.03 eV at −2.", "At a charge of +1 and 0 at least one starting structure didn't settle, or moved atoms too far out for this cell, and is left out.", "These further numbers aren't settled. Another state at a charge of 0 isn't counted, since a rearrangement reached the far half of the cell before the hybrid's own relaxation. If it is counted, then by HSE06's own states, at +2, +1, 0, −1 and −2, (+2/0) lies 0.28 eV above the valence-band top, and (0/−2) lies 0.34 eV below the conduction-band bottom."], "on DD-RSH-CAM": ["The defect's levels aren't settled, since at a charge of 0 a rearrangement reached the far half of the cell. Started from the same rearrangement, the perfect supercell gains nothing that matters in PBEsol, so the rearrangement is the defect's own, and reaches too far for this cell. The study goes on without counting those runs of the defect, so none of the numbers below is settled.", "Our DFT code then relaxed the perfect cell and six of the defect's structures in DD-RSH-CAM, on the same lattice but without dispersion forces. The perfect cell's atoms moved by up to 0.02 Å, which gained 0.01 eV, and the defect's structures were given the same moves beforehand. The valence-band top and the gap of 0.60 eV are DD-RSH-CAM's by our DFT code for the crystal's own cell, whose atoms were relaxed likewise, but on a k-mesh and with its symmetry kept. That hardly changed the gap. DD-RSH-CAM's share of exact exchange falls from 100% at short range to 3% at long range, which is the inverse of the crystal's electronic permittivity, and is half way between at 0.4 Å.", "At each structure's end our DFT code searched for a lower electronic state, with the net spin free. The atoms were held in that search, so it can miss a state that is lower only once they have moved. For the states that count it found none more than 0.03 eV lower.", "As the Fermi level rises through the gap, the defect's charge goes from +2 to −2. (+2/−2) lies 0.23 eV above the valence-band top and 0.38 eV below the conduction-band bottom. It takes more than one electron at once (negative U), and there the charge +1 lies 0.37 eV higher by a hydrogen-like estimate, 0 lies 0.22 eV higher and −1 lies 0.22 eV higher by a hydrogen-like estimate.", "Counting from the valence-band top, the study from r²SCAN+rVV10's energies, in HSE06's gap of 0.8 eV, has (+2/−2) at 0.27 eV. That puts (+2/−2) 0.49 eV below HSE06's conduction-band bottom.", "The defect's own relaxation in DD-RSH-CAM gained 0.03 eV at +2, 0.03 eV at +1, 0.03 eV at 0, 0.01 eV at −1 and 0.02 eV at −2.", "At a charge of +1 and 0 at least one starting structure didn't settle, or moved atoms too far out for this cell, and is left out. That near the valence-band top, and at so high a charge, (+2/−2) may not lie in the gap at all, given the error of the correction for the cell's size.", "These further numbers aren't settled. Another state at a charge of 0 isn't counted, since a rearrangement reached the far half of the cell before the hybrid's own relaxation. If it is counted, then by DD-RSH-CAM's own states, at +2, +1, 0, −1 and −2, (+2/0) lies 0.17 eV above the valence-band top, and (0/−2) lies 0.29 eV above the valence-band top."]}, "run_times": ["HSE06 single point, with a search for lower states, in our DFT code (50 atoms): 183 s on 8 vCPUs (AMD EPYC).", "HSE06 relaxation, with a search for lower states, in our DFT code, 7 runs (50 atoms): 180 to 1,589 s each on 8 vCPUs (AMD EPYC, Intel Xeon).", "HSE06 band edges of the host in our DFT code (10 atoms): 23 s on 16 vCPUs (AMD EPYC).", "HSE06 relaxation of the host's own cell in our DFT code (10 atoms): 131 s on 8 vCPUs (Intel Xeon).", "HSE06 band edges of the host in our DFT code (10 atoms): 117 s on 8 vCPUs (Intel Xeon).", "DD-RSH-CAM single point, with a search for lower states, in our DFT code (50 atoms): 211 s on 8 vCPUs (AMD EPYC).", "DD-RSH-CAM relaxation, with a search for lower states, in our DFT code, 7 runs (50 atoms): 169 to 1,152 s each on 8 vCPUs (AMD EPYC, Intel Xeon).", "DD-RSH-CAM band edges of the host in our DFT code (10 atoms): 25 s on 16 vCPUs (AMD EPYC).", "DD-RSH-CAM relaxation of the host's own cell in our DFT code (10 atoms): 118 s on 8 vCPUs (Intel Xeon).", "DD-RSH-CAM band edges of the host in our DFT code (10 atoms): 53 s on 8 vCPUs (AMD EPYC)."]}